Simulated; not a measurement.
{"formula": "Sc(NH3)Br3", "space_group": "P-1", "property": "relaxed structure and formation energy", "method": {"name": "r²SCAN+rVV10", "program": "dft", "known_error": "On molecular and organic crystals with hydrogen in our tests, none with a Hubbard U, it put 14 formation energies 0.1 eV per atom below their measured enthalpies, and made volumes 5% too small, on average. Its competing phases and elements may have used any of our builds. Put on one zero, their energies agreed within 0.13 meV per atom in nine of ten, but about one magnetic run in fifty ended in another state."}, "notes": ["The hull is built from a list of measured and predicted phases of these elements, in the same method. Most of those were relaxed by a learned potential and then loosely by DFT, which in a few left the potential's cell as it was.", "In our tests the cohesive energies of 22 transition metals missed by 0.4 eV per atom on average, and a compound carries its elements' errors in proportion.", "The formation energy leaves out zero-point energy, which matters with so much hydrogen, and in our tests those of compounds rich in N–H bonds lay 0.06 to 0.19 eV per atom below their measured enthalpies.", "A label such as Sc1 counts that element's sites, in the structure's order.", "Our list of phases has no other structure of this formula, so none was compared.", "The gap in r²SCAN+rVV10 is typically 20 to 30% too narrow, by our tests."], "values": {"formation_energy_eV_per_atom": -1.236, "energy_above_hull_meV_per_atom": 0, "cohesive_energy_eV_per_atom": 3.79, "band_gap_eV": 3.35, "gap_is_direct": false, "least_direct_gap_eV": 3.37, "density_g_per_cm3": 3.28, "volume_Å3_per_atom": 19.08, "magnetic_order": "none", "dimensions_of_bonding": 1, "is_polar": false, "nearest_neighbours_Å": {"N–H": 1.02, "Sc–N": 2.24, "H–Br": 2.47, "Sc–Br": 2.55}, "neighbours": {"Sc1 and Sc2": "1 N at 2.24 to 2.25 Å and 5 Br at 2.55 to 2.72 Å [ScNBr₅ octahedron, angles 85 to 94°]", "N1 and N2": "3 H at 1.02 Å and 1 Sc at 2.24 to 2.25 Å", "H1 and H6": "1 N at 1.02 Å, facing 1 Br at 3.05 Å (N–H···Br 136 to 138°)", "H2, H3 and H4": "1 N at 1.02 Å, facing 1 Br at 2.47 to 2.50 Å (N–H···Br 169 to 177°)", "H5": "1 N at 1.02 Å, facing 1 Br at 2.50 Å (N–H···Br 170°)", "Br1, Br2, Br5 and Br6": "2 Sc at 2.65 to 2.72 Å (93 to 95° apart)", "Br3 and Br4": "2 H at 2.47 to 2.50 Å (bonded to other atoms) and 1 Sc at 2.55 Å"}, "shortest_distances_of_other_pairs_Å": {"Sc–Sc": 3.86}, "lowest_mixture_of_other_formulas": [{"formula": "Sc(NH3)2Br3", "space_group": "P-1", "share_of_atoms": 0.75, "formation_energy_eV_per_atom": -0.995, "structure_is_from": "the Materials Project"}, {"formula": "ScBr3", "space_group": "R-3", "share_of_atoms": 0.25, "formation_energy_eV_per_atom": -1.954, "structure_is_by_analogy": true}], "energy_above_that_mixture_meV_per_atom": -2}, "measured": ["Measured at an unlisted temperature: a = 7.392 Å, b = 9.551 Å, c = 9.578 Å, α = 73.07°, β = 77.82° and γ = 80.04° (Meyer et al., Acta Crystallographica E, 2003; COD 2202389). The relaxed volume is 2.8% smaller. In the measured cell, the relaxed fractional coordinates put every atom but H within 0.11 Å of its measured place, and every H within 0.20 Å. A measured place of H is often rough, above all where it was found with X-rays, which hardly see H and put it too near the atom that it is bonded to.", "Measured: volume 19.62 Å³/atom (293 K, diffraction)."], "structure": {"cell": {"a": 7.326, "b": 9.465, "c": 9.513, "alpha": 73.16, "beta": 77.44, "gamma": 79.06}, "sites": [["Sc", "2i", 0.0772, 0.1958, 0.4417], ["Sc", "2i", 0.4002, 0.3083, 0.0535], ["N", "2i", 0.2627, 0.2912, 0.5396], ["N", "2i", 0.3142, 0.794, 0.0412], ["H", "2i", 0.2057, 0.7702, 0.0044], ["H", "2i", 0.2331, 0.2671, 0.6535], ["H", "2i", 0.2498, 0.405, 0.5028], ["H", "2i", 0.2863, 0.7586, 0.1551], ["H", "2i", 0.3012, 0.9078, 0.0158], ["H", "2i", 0.4026, 0.254, 0.5135], ["Br", "2i", 0.0853, 0.4276, 0.2049], ["Br", "2i", 0.0973, 0.9586, 0.6728], ["Br", "2i", 0.2295, 0.6797, 0.4334], ["Br", "2i", 0.2245, 0.1845, 0.928], ["Br", "2i", 0.4051, 0.0799, 0.2937], ["Br", "2i", 0.4108, 0.5487, 0.8262]], "relaxed_in": "r²SCAN+rVV10", "before_relaxation": {"source": "a measured one from the Crystallography Open Database", "space_group": "P-1", "cell": {"a": 7.392, "b": 9.551, "c": 9.578, "alpha": 73.07, "beta": 77.82, "gamma": 80.04}, "sites": [["Sc", "2i", 0.08, 0.1956, 0.4411], ["Sc", "2i", 0.4011, 0.3066, 0.0511], ["N", "2i", 0.269, 0.2911, 0.536], ["N", "2i", 0.3178, 0.7928, 0.0417], ["H", "2i", 0.2297, 0.7633, 0.0101], ["H", "2i", 0.2442, 0.2618, 0.6345], ["H", "2i", 0.2504, 0.389, 0.5063], ["H", "2i", 0.301, 0.7638, 0.1402], ["H", "2i", 0.3114, 0.8906, 0.0117], ["H", "2i", 0.3872, 0.2601, 0.5048], ["Br", "2i", 0.0889, 0.42, 0.1995], ["Br", "2i", 0.0995, 0.958, 0.6684], ["Br", "2i", 0.2151, 0.6804, 0.4346], ["Br", "2i", 0.2322, 0.1837, 0.9241], ["Br", "2i", 0.4016, 0.0832, 0.2931], ["Br", "2i", 0.4125, 0.5486, 0.8287]]}}, "notes_on_the_results": {"notes": ["DFT reaches this structure both by itself and after a learned potential has taken the relaxation's first steps. No distortion of lower symmetry was looked for, except any that an order of spins or orbitals brings, so the crystal may be unstable against one.", "Through its 1 N and 5 Br, each Sc shares edges with 2 Sc.", "The strongest bonds, judged by their lengths, form chains, and the shortest contact between those is H–Br at 2.47 Å. Between atoms other than H it is N–Br at 3.50 Å.", "The formation energy is relative to hcp Sc (ferromagnetic in r²SCAN+rVV10, unlike the real metal; the moments lower that metal by about 40 meV per Sc atom), N₂ molecules, H₂ molecules and solid Br₂.", "The relaxed crystal is itself among the listed phases, one from the Materials Project, and the Materials Project or the COD lists a sample in its space group.", "No moments survive from a start with parallel spins.", "The band gap is indirect, from Γ to a point near k = (−0.13, 0.1, 0.11). At their nearest, the two edges' k-points lie 0.16 Å⁻¹ apart. The least direct gap lies at a point near k = (0, 0.08, 0.08). Here k is in the reciprocal axes of the conventional cell."]}, "run_times": {"relaxation_and_ground_state": ["The learned potential PET-MAD, first guess at the structure, which DFT may not use (32 atoms): 15 s on 4 vCPUs (AMD EPYC).", "r²SCAN+rVV10 single point, 2 runs (32 atoms, 18 k-points, spin-polarised): 20 to 25 s each on 16 vCPUs (Intel Xeon).", "r²SCAN+rVV10 relaxation, 4 runs (32 atoms): from 12 s (18 k-points, 2 steps) to 37 s (18 k-points, 11 steps) on 16 vCPUs (Intel Xeon), summing to 82 s.", "r²SCAN+rVV10 single point with band energies, 3 runs (32 atoms, 18 k-points): from 8 s (bands at 15 k-points) to 22 s (bands at 22 k-points) on 16 vCPUs (Intel Xeon), summing to 49 s.", "Together these used 48 vCPU-minutes."]}}